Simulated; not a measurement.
{"material": "amorphous Mg₀.₉Ta₀.₁O₀.₇N₀.₃ on InGaAs₂", "family": "amorphous insulators on silicon, germanium and other cubic channels", "design": {"channel": "InGaAs2", "host": "Mg", "guest": "Ta", "share": 0.1, "nitrogen": 0.3}, "what": "one periodic stack of amorphous Mg₀.₉Ta₀.₁O₀.₇N₀.₃ and InGaAs₂(001), with two interfaces", "formula": "Ga24In24Mg82Ta9As40N31O70", "method": "A stack is periodic, with two abrupt interfaces on InGaAs₂(001), and has no native oxide, interlayer, hydrogen or fixed charge. Both of the channel's faces end in Ga and In. The insulator has just enough extra anions to take the electrons of the faces' cut bonds. The channel is an unstrained, ordered cell of eight atoms, and not a random alloy. The insulator was melted and quenched between the faces by the learned potential PET-MAD, with every mass set to 25 u, under restraints that keep the channel whole, its back bonds free of anions, the anions apart and the film unpolarised. Then r²SCAN relaxed it for up to about eight steps at one k-point, with the channel's inner planes held, and lined up the two sides by the potentials at their atoms. The insulator's edges are medians over 6 cells of the glass alone, which PET-MAD quenched and r²SCAN relaxed. They are from PBE0 with 1/ε∞ of exact exchange, in one snapshot of PET-MAD's zero-point and 300 K vibrations. The channel's edges are HSE06's at r²SCAN's lattice, with the valence edge raised as spin–orbit coupling raises r²SCAN's. The code is our DFT code, but for the channel's lattice and spin–orbit shift and the glass's ε∞, which are VASP's.", "check_against_measurements": {"summary": "This method failed its check, against internal photoemission from one group on 12 channels and photoemission from seven groups on silicon. Between channels, a change in the insulator's conduction edge over the channel's valence edge was 0.68 eV off (root mean square), where 0.5 was allowed and predicting no change gives 0.70. A change of insulator was 0.69 eV off for electrons, against 0.64, and 0.87 for holes, against 0.92. Without silica, both were about twice as far off as predicting no change. Against internal photoemission, the conduction edges of insulators other than silica lay 0.5 eV too low on silicon, on average, and 0.5 eV too high on germanium. Barriers for holes were 0.7 eV too high on average, and Al₂O₃'s and HfO₂'s on silicon 0.9 to 2.3 eV too high. Nine of the alloy channels weren't compared, SiGe among them. The channel's gap, which the barrier for electrons subtracts, is unchecked, as are the density, the permittivity and the bonds.", "properties": {}}, "caveats": ["The potential feels no long-range field, and it sets where the ions near the interface end up, and so the interface's dipole. Melting eight pairs again in r²SCAN moved their mean barriers by up to 0.7 eV, and the standard errors leave that out.", "A stack has a gap if r²SCAN gives it over 0.3 eV at its one k-point. The others are averaged in, and the mean is unsound if they are the majority.", "By our own rule, a cell is partly crystallised if its cations' strongest Bragg peak is over half a perfect crystal's. Glassy ones have 0.15 to 0.4 of it, and some lie between.", "The hybrid's gaps of these glasses can miss those of real films by about 2 eV either way. Silica's is 9.9 eV against a measured 8.9 (Afanas'ev and Stesmans, 2000)."], "this_stack": {"electron_barrier_ev": 1.716, "hole_barrier_ev": 1.9, "r2scan_gap_at_one_k_point_ev": 1.271}, "mean_of_all_stacks": {"electron_barrier_ev": 1.885, "hole_barrier_ev": 1.733, "percent_with_a_gap": 90.0}, "partly_crystallised": false, "strongest_bragg_peak_of_the_cations": 0.182, "mean_atom_of_the_channel_faces": {"bonds_to_insulator_anions": 1.938, "bonds_to_insulator_cations": 1.0, "bonds_along_the_face": 0.0, "share_with_under_four_bonds": 0.0}, "largest_force_left_ev_angstrom": 0.352, "quench_ps": 13.8, "structure_from_learned_potential": {"lattice_angstrom": [[11.782, 0.0, 0.0], [0.0, 11.782, 0.0], [0.0, 0.0, 34.231]], "sites_fractional": [["Ga", 0.0075, 0.0167, 0.4288], ["In", 0.3136, 0.3122, 0.4307], ["Ga", 0.0277, 0.5249, 0.4265], ["In", 0.2475, 0.7418, 0.4383], ["Ga", 0.4767, 0.981, 0.4435], ["In", 0.785, 0.3104, 0.4394], ["Ga", 0.5144, 0.5166, 0.4265], ["In", 0.7163, 0.7184, 0.4245], ["As", 0.1326, 0.3789, 0.3872], ["As", 0.3915, 0.1281, 0.3953], ["As", 0.116, 0.875, 0.3882], ["As", 0.384, 0.6357, 0.387], ["As", 0.6305, 0.3829, 0.3881], ["As", 0.878, 0.1423, 0.3929], ["As", 0.6049, 0.8811, 0.391], ["As", 0.8883, 0.6302, 0.3839], ["Ga", 0.004, 0.2533, 0.3457], ["In", 0.2544, 0.0059, 0.3464], ["Ga", 0.0028, 0.7559, 0.3423], ["In", 0.2566, 0.5076, 0.343], ["Ga", 0.5068, 0.2509, 0.3464], ["In", 0.7491, 0.0039, 0.3474], ["Ga", 0.5001, 0.7557, 0.3445], ["In", 0.7547, 0.5031, 0.3417], ["As", 0.1151, 0.125, 0.3012], ["As", 0.385, 0.375, 0.3012], ["As", 0.1151, 0.625, 0.3012], ["As", 0.385, 0.875, 0.3012], ["As", 0.6151, 0.125, 0.3012], ["As", 0.885, 0.375, 0.3012], ["As", 0.6151, 0.625, 0.3012], ["As", 0.885, 0.875, 0.3012], ["Ga", 0.0, 0.0, 0.2581], ["In", 0.25, 0.25, 0.2581], ["Ga", 0.0, 0.5, 0.2581], ["In", 0.25, 0.75, 0.2581], ["Ga", 0.5, 0.0, 0.2581], ["In", 0.75, 0.25, 0.2581], ["Ga", 0.5, 0.5, 0.2581], ["In", 0.75, 0.75, 0.2581], ["As", 0.1151, 0.375, 0.2151], ["As", 0.385, 0.125, 0.2151], ["As", 0.1151, 0.875, 0.2151], ["As", 0.385, 0.625, 0.2151], ["As", 0.6151, 0.375, 0.2151], ["As", 0.885, 0.125, 0.2151], ["As", 0.6151, 0.875, 0.2151], ["As", 0.885, 0.625, 0.2151], ["Ga", 0.0, 0.25, 0.1721], ["In", 0.25, 0.0, 0.1721], ["Ga", 0.0, 0.75, 0.1721], ["In", 0.25, 0.5, 0.1721], ["Ga", 0.5, 0.25, 0.1721], ["In", 0.75, 0.0, 0.1721], ["Ga", 0.5, 0.75, 0.1721], ["In", 0.75, 0.5, 0.1721], ["As", 0.1151, 0.125, 0.1291], ["As", 0.385, 0.375, 0.1291], ["As", 0.1151, 0.625, 0.1291], ["As", 0.385, 0.875, 0.1291], ["As", 0.6151, 0.125, 0.1291], ["As", 0.885, 0.375, 0.1291], ["As", 0.6151, 0.625, 0.1291], ["As", 0.885, 0.875, 0.1291], ["Ga", 0.0052, 0.9917, 0.0854], ["In", 0.2497, 0.2514, 0.0845], ["Ga", 0.0005, 0.5002, 0.0847], ["In", 0.2466, 0.7525, 0.0833], ["Ga", 0.4912, 0.0113, 0.0894], ["In", 0.7495, 0.2503, 0.0867], ["Ga", 0.5026, 0.4989, 0.0867], ["In", 0.7564, 0.7434, 0.0845], ["As", 0.1241, 0.3881, 0.0403], ["As", 0.3893, 0.1278, 0.0417], ["As", 0.1156, 0.8657, 0.0329], ["As", 0.3938, 0.6272, 0.0428], ["As", 0.6203, 0.3789, 0.0433], ["As", 0.8996, 0.1322, 0.0476], ["As", 0.6151, 0.8923, 0.051], ["As", 0.8898, 0.6142, 0.0343], ["Ga", 0.0162, 0.2531, 0.9995], ["In", 0.2328, 0.0332, 0.9975], ["Ga", 0.0304, 0.7056, 0.9852], ["In", 0.2873, 0.4865, 0.996], ["Ga", 0.4996, 0.2681, 0.9983], ["In", 0.7642, 0.002, 0.0103], ["Ga", 0.4955, 0.7804, 0.0087], ["In", 0.7517, 0.4819, 0.9912], ["O", 0.316, 0.0779, 0.9387], ["N", 0.2041, 0.7769, 0.5415], ["O", 0.9831, 0.8269, 0.6949], ["O", 0.1016, 0.116, 0.4564], ["Mg", 0.6459, 0.3106, 0.7661], ["Mg", 0.7992, 0.1889, 0.5253], ["Ta", 0.5946, 0.9403, 0.5315], ["O", 0.8558, 0.0966, 0.8256], ["O", 0.263, 0.0261, 0.8612], ["O", 0.4934, 0.753, 0.7368], ["Mg", 0.3837, 0.2913, 0.7496], ["O", 0.3104, 0.6369, 0.7772], ["O", 0.334, 0.4615, 0.8381], ["Mg", 0.8944, 0.5951, 0.5709], ["Mg", 0.0753, 0.6706, 0.5196], ["Mg", 0.2751, 0.4898, 0.4904], ["Mg", 0.7275, 0.5148, 0.7216], ["O", 0.7016, 0.8196, 0.5273], ["Mg", 0.1733, 0.1009, 0.9037], ["Mg", 0.953, 0.0906, 0.9517], ["Ta", 0.0597, 0.7023, 0.6657], ["Mg", 0.1056, 0.2289, 0.7239], ["Mg", 0.7852, 0.2355, 0.8461], ["Mg", 0.4689, 0.9046, 0.7073], ["O", 0.5558, 0.4926, 0.5523], ["Mg", 0.0086, 0.251, 0.5731], ["Mg", 0.4968, 0.4205, 0.8308], ["Ta", 0.9636, 0.4972, 0.8455], ["Mg", 0.3261, 0.1013, 0.6734], ["Mg", 0.0096, 0.452, 0.6494], ["Mg", 0.2983, 0.0765, 0.8092], ["N", 0.1221, 0.1551, 0.9731], ["Mg", 0.481, 0.4367, 0.6816], ["O", 0.4318, 0.2437, 0.5431], ["N", 0.5059, 0.7984, 0.6552], ["Ta", 0.5462, 0.7951, 0.9237], ["Mg", 0.7377, 0.0165, 0.7946], ["N", 0.346, 0.8885, 0.4627], ["Mg", 0.2628, 0.2472, 0.9501], ["Mg", 0.2746, 0.3154, 0.6227], ["O", 0.3479, 0.5403, 0.697], ["O", 0.5581, 0.562, 0.8015], ["Mg", 0.915, 0.234, 0.6641], ["N", 0.1053, 0.5942, 0.7027], ["Mg", 0.4658, 0.7553, 0.4795], ["N", 0.3871, 0.9743, 0.7609], ["Mg", 0.4607, 0.6313, 0.8513], ["Mg", 0.3129, 0.5613, 0.6385], ["Mg", 0.4491, 0.5538, 0.755], ["N", 0.4292, 0.4175, 0.4609], ["N", 0.6116, 0.557, 0.6721], ["N", 0.743, 0.7821, 0.6706], ["Mg", 0.5089, 0.0892, 0.7757], ["Mg", 0.1459, 0.9137, 0.8464], ["N", 0.5625, 0.0389, 0.4869], ["O", 0.5835, 0.0085, 0.6775], ["N", 0.2539, 0.0597, 0.5261], ["Mg", 0.4679, 0.1297, 0.9245], ["Mg", 0.541, 0.2152, 0.4991], ["Mg", 0.7654, 0.3606, 0.6165], ["Mg", 0.8502, 0.7263, 0.8792], ["O", 0.1944, 0.8413, 0.9032], ["Mg", 0.0646, 0.9893, 0.6684], ["O", 0.6205, 0.7602, 0.9744], ["Mg", 0.2852, 0.735, 0.9376], ["O", 0.6942, 0.6703, 0.7419], ["O", 0.4826, 0.7815, 0.8245], ["Mg", 0.9074, 0.9848, 0.5856], ["O", 0.2084, 0.3331, 0.4824], ["N", 0.4677, 0.8446, 0.5323], ["N", 0.1414, 0.9811, 0.7881], ["O", 0.4021, 0.8225, 0.9673], ["N", 0.6747, 0.141, 0.7452], ["Mg", 0.8762, 0.024, 0.8751], ["O", 0.8429, 0.0239, 0.5329], ["O", 0.7229, 0.2647, 0.5712], ["Mg", 0.9262, 0.3449, 0.7767], ["O", 0.5176, 0.3995, 0.7391], ["O", 0.6932, 0.2889, 0.4923], ["O", 0.8699, 0.5767, 0.7004], ["Mg", 0.5143, 0.3975, 0.9211], ["O", 0.9086, 0.3435, 0.8362], ["N", 0.9527, 0.7267, 0.937], ["N", 0.687, 0.7432, 0.9015], ["O", 0.1884, 0.8094, 0.7347], ["Mg", 0.8616, 0.8638, 0.5118], ["O", 0.7495, 0.5267, 0.6043], ["Mg", 0.0066, 0.0764, 0.5147], ["O", 0.1793, 0.4523, 0.6341], ["O", 0.6451, 0.3229, 0.8248], ["Mg", 0.6767, 0.044, 0.9283], ["O", 0.9379, 0.8589, 0.8585], ["Mg", 0.4983, 0.53, 0.501], ["O", 0.9682, 0.1979, 0.7565], ["Mg", 0.6969, 0.4086, 0.5402], ["O", 0.1732, 0.6241, 0.9606], ["O", 0.9668, 0.6189, 0.6281], ["Mg", 0.8357, 0.7385, 0.7216], ["Mg", 0.2539, 0.6599, 0.7234], ["N", 0.3201, 0.9221, 0.6795], ["Mg", 0.5814, 0.9027, 0.8446], ["O", 0.0351, 0.0855, 0.5759], ["O", 0.4591, 0.2602, 0.8886], ["Mg", 0.4323, 0.3953, 0.5688], ["N", 0.5312, 0.9543, 0.9062], ["O", 0.0947, 0.6048, 0.8529], ["Mg", 0.5658, 0.567, 0.6079], ["O", 0.7709, 0.9852, 0.6176], ["Mg", 0.1564, 0.4505, 0.574], ["O", 0.7759, 0.4156, 0.7637], ["O", 0.0359, 0.5236, 0.546], ["Mg", 0.6101, 0.7271, 0.7873], ["O", 0.7575, 0.1539, 0.8957], ["Mg", 0.936, 0.4298, 0.5114], ["Mg", 0.8679, 0.8258, 0.8051], ["N", 0.1032, 0.6366, 0.4597], ["O", 0.9385, 0.725, 0.7678], ["N", 0.3905, 0.3565, 0.9676], ["Mg", 0.1956, 0.0942, 0.5848], ["Ta", 0.3075, 0.9026, 0.5376], ["O", 0.0272, 0.4813, 0.7903], ["Mg", 0.1883, 0.4406, 0.6977], ["Mg", 0.3835, 0.7931, 0.7802], ["O", 0.4521, 0.2021, 0.6994], ["Mg", 0.0288, 0.8534, 0.7511], ["O", 0.365, 0.6343, 0.4947], ["Mg", 0.7314, 0.6592, 0.5042], ["Mg", 0.9896, 0.072, 0.7926], ["Mg", 0.6897, 0.5567, 0.8966], ["N", 0.5957, 0.6291, 0.462], ["Mg", 0.9838, 0.5775, 0.7452], ["N", 0.8158, 0.9667, 0.9536], ["N", 0.8231, 0.5764, 0.8497], ["O", 0.4178, 0.415, 0.6263], ["O", 0.0007, 0.4629, 0.8991], ["Mg", 0.3131, 0.3044, 0.8584], ["N", 0.6858, 0.4342, 0.9393], ["N", 0.9151, 0.2638, 0.9573], ["N", 0.7101, 0.2356, 0.6583], ["Mg", 0.983, 0.7701, 0.4475], ["O", 0.7081, 0.8524, 0.8096], ["O", 0.1773, 0.282, 0.5746], ["Mg", 0.3339, 0.6531, 0.5521], ["Mg", 0.4236, 0.1061, 0.5797], ["Mg", 0.2381, 0.0296, 0.4673], ["O", 0.4033, 0.6612, 0.6044], ["O", 0.9196, 0.0701, 0.6787], ["N", 0.1724, 0.0801, 0.7035], ["Ta", 0.347, 0.8261, 0.635], ["N", 0.4049, 0.2172, 0.8038], ["Mg", 0.8621, 0.9118, 0.6588], ["O", 0.8875, 0.958, 0.7639], ["O", 0.9312, 0.3327, 0.6171], ["Mg", 0.0277, 0.8659, 0.9122], ["Mg", 0.7981, 0.6162, 0.6497], ["Mg", 0.7518, 0.2731, 0.9384], ["Mg", 0.0854, 0.8024, 0.5856], ["O", 0.9839, 0.9256, 0.4734], ["Mg", 0.6384, 0.9006, 0.6364], ["Mg", 0.0564, 0.2758, 0.4675], ["O", 0.596, 0.0553, 0.8227], ["O", 0.5757, 0.034, 0.5784], ["N", 0.9566, 0.2534, 0.5157], ["Mg", 0.7135, 0.4903, 0.8121], ["O", 0.9527, 0.7562, 0.5493], ["O", 0.8354, 0.7432, 0.4698], ["O", 0.2992, 0.4846, 0.5488], ["Ta", 0.609, 0.1576, 0.6935], ["Mg", 0.3414, 0.9404, 0.9029], ["Ta", 0.2363, 0.964, 0.7372], ["O", 0.3173, 0.1581, 0.6209], ["O", 0.4203, 0.7132, 0.9017], ["O", 0.2372, 0.3244, 0.7314], ["O", 0.0038, 0.894, 0.6238], ["Mg", 0.0304, 0.3125, 0.9153], ["Mg", 0.5375, 0.1965, 0.8432], ["Mg", 0.7851, 0.792, 0.9523], ["O", 0.0263, 0.3391, 0.6906], ["N", 0.1991, 0.7349, 0.6391], ["Mg", 0.2661, 0.2428, 0.5266], ["Mg", 0.212, 0.5495, 0.8141], ["Ta", 0.6033, 0.7102, 0.6908], ["O", 0.9412, 0.4101, 0.4531], ["O", 0.5916, 0.1789, 0.9608], ["O", 0.1873, 0.2678, 0.8976], ["Mg", 0.8572, 0.0948, 0.7303], ["N", 0.3279, 0.9375, 0.5931], ["Mg", 0.0745, 0.6063, 0.9118], ["O", 0.5426, 0.506, 0.8781], ["O", 0.8057, 0.5254, 0.525], ["O", 0.0225, 0.0332, 0.9024], ["Mg", 0.6973, 0.1304, 0.6054]]}, "structure_after_r2scan": {"lattice_angstrom": [[11.782, 0.0, 0.0], [0.0, 11.782, 0.0], [0.0, 0.0, 34.231]], "sites_fractional": [["Ga", 0.9997, 0.0124, 0.4263], ["In", 0.3017, 0.3037, 0.4295], ["Ga", 0.023, 0.5263, 0.4259], ["In", 0.2385, 0.7393, 0.4364], ["Ga", 0.4643, 0.9748, 0.445], ["In", 0.7899, 0.2952, 0.4506], ["Ga", 0.5094, 0.5005, 0.4271], ["In", 0.7077, 0.7067, 0.4236], ["As", 0.1277, 0.3793, 0.3863], ["As", 0.3885, 0.1235, 0.3944], ["As", 0.1123, 0.8732, 0.3866], ["As", 0.3826, 0.6292, 0.3882], ["As", 0.6341, 0.3682, 0.3918], ["As", 0.873, 0.1429, 0.3925], ["As", 0.5997, 0.8762, 0.392], ["As", 0.8832, 0.6267, 0.3822], ["Ga", 0.0008, 0.2512, 0.3458], ["In", 0.2537, 0.0056, 0.3462], ["Ga", 0.9988, 0.7528, 0.3419], ["In", 0.2558, 0.5064, 0.3429], ["Ga", 0.5075, 0.2497, 0.3476], ["In", 0.7456, 0.0001, 0.3484], ["Ga", 0.4978, 0.752, 0.3451], ["In", 0.7466, 0.4934, 0.343], ["As", 0.1151, 0.125, 0.3012], ["As", 0.385, 0.375, 0.3012], ["As", 0.1151, 0.625, 0.3012], ["As", 0.385, 0.875, 0.3012], ["As", 0.6151, 0.125, 0.3012], ["As", 0.885, 0.375, 0.3012], ["As", 0.6151, 0.625, 0.3012], ["As", 0.885, 0.875, 0.3012], ["Ga", 0.0, 0.0, 0.2581], ["In", 0.25, 0.25, 0.2581], ["Ga", 0.0, 0.5, 0.2581], ["In", 0.25, 0.75, 0.2581], ["Ga", 0.5, 0.0, 0.2581], ["In", 0.75, 0.25, 0.2581], ["Ga", 0.5, 0.5, 0.2581], ["In", 0.75, 0.75, 0.2581], ["As", 0.1151, 0.375, 0.2151], ["As", 0.385, 0.125, 0.2151], ["As", 0.1151, 0.875, 0.2151], ["As", 0.385, 0.625, 0.2151], ["As", 0.6151, 0.375, 0.2151], ["As", 0.885, 0.125, 0.2151], ["As", 0.6151, 0.875, 0.2151], ["As", 0.885, 0.625, 0.2151], ["Ga", 0.0, 0.25, 0.1721], ["In", 0.25, 0.0, 0.1721], ["Ga", 0.0, 0.75, 0.1721], ["In", 0.25, 0.5, 0.1721], ["Ga", 0.5, 0.25, 0.1721], ["In", 0.75, 0.0, 0.1721], ["Ga", 0.5, 0.75, 0.1721], ["In", 0.75, 0.5, 0.1721], ["As", 0.1151, 0.125, 0.1291], ["As", 0.385, 0.375, 0.1291], ["As", 0.1151, 0.625, 0.1291], ["As", 0.385, 0.875, 0.1291], ["As", 0.6151, 0.125, 0.1291], ["As", 0.885, 0.375, 0.1291], ["As", 0.6151, 0.625, 0.1291], ["As", 0.885, 0.875, 0.1291], ["Ga", 0.0067, 0.9906, 0.0841], ["In", 0.2504, 0.2476, 0.0842], ["Ga", 0.9998, 0.4989, 0.0848], ["In", 0.247, 0.751, 0.0822], ["Ga", 0.4933, 0.0079, 0.0893], ["In", 0.7511, 0.248, 0.0861], ["Ga", 0.5047, 0.4933, 0.0871], ["In", 0.7596, 0.7404, 0.0852], ["As", 0.1163, 0.3789, 0.0413], ["As", 0.3814, 0.1144, 0.041], ["As", 0.1098, 0.8577, 0.0313], ["As", 0.3896, 0.6124, 0.0437], ["As", 0.6098, 0.3659, 0.0427], ["As", 0.9019, 0.1325, 0.046], ["As", 0.6169, 0.8855, 0.0522], ["As", 0.8822, 0.6052, 0.0343], ["Ga", 0.0161, 0.253, 0.9946], ["In", 0.225, 0.0245, 0.9941], ["Ga", 0.0185, 0.6823, 0.9832], ["In", 0.2759, 0.4688, 0.9973], ["Ga", 0.4829, 0.2512, 0.9979], ["In", 0.7678, 0.9926, 0.012], ["Ga", 0.5052, 0.7586, 0.0129], ["In", 0.7373, 0.4755, 0.9919], ["O", 0.2966, 0.0412, 0.932], ["N", 0.197, 0.7618, 0.5425], ["O", 0.9503, 0.7984, 0.6925], ["O", 0.0882, 0.106, 0.4588], ["Mg", 0.6296, 0.284, 0.7704], ["Mg", 0.7565, 0.1767, 0.5262], ["Ta", 0.5921, 0.941, 0.529], ["O", 0.8442, 0.0779, 0.8261], ["O", 0.2247, 0.9639, 0.856], ["O", 0.5003, 0.7467, 0.7386], ["Mg", 0.3656, 0.2532, 0.7518], ["O", 0.2959, 0.6232, 0.7755], ["O", 0.3342, 0.4253, 0.8224], ["Mg", 0.883, 0.591, 0.5715], ["Mg", 0.0649, 0.6658, 0.5188], ["Mg", 0.2739, 0.4733, 0.492], ["Mg", 0.7119, 0.4756, 0.7197], ["O", 0.6863, 0.8073, 0.5222], ["Mg", 0.1617, 0.0721, 0.8957], ["Mg", 0.9497, 0.0832, 0.9515], ["Ta", 0.0543, 0.6867, 0.6677], ["Mg", 0.0939, 0.2059, 0.7258], ["Mg", 0.7727, 0.2189, 0.8475], ["Mg", 0.4585, 0.8827, 0.706], ["O", 0.5401, 0.4784, 0.5549], ["Mg", 0.9699, 0.2406, 0.5702], ["Mg", 0.4994, 0.4055, 0.8406], ["Ta", 0.9595, 0.4874, 0.8456], ["Mg", 0.3121, 0.0768, 0.6692], ["Mg", 0.9913, 0.4397, 0.6543], ["Mg", 0.2706, 0.0248, 0.8055], ["N", 0.1204, 0.1504, 0.9713], ["Mg", 0.4584, 0.4146, 0.6849], ["O", 0.4107, 0.2371, 0.5423], ["N", 0.4932, 0.7669, 0.6565], ["Ta", 0.5363, 0.789, 0.9274], ["Mg", 0.7257, 0.9927, 0.7955], ["N", 0.3343, 0.8801, 0.4629], ["Mg", 0.2487, 0.2364, 0.941], ["Mg", 0.251, 0.2947, 0.6203], ["O", 0.3249, 0.5127, 0.6951], ["O", 0.5489, 0.5469, 0.8089], ["Mg", 0.9002, 0.218, 0.6657], ["N", 0.0886, 0.5647, 0.7006], ["Mg", 0.4584, 0.7416, 0.4808], ["N", 0.3643, 0.9399, 0.7584], ["Mg", 0.4685, 0.6341, 0.8566], ["Mg", 0.2938, 0.5358, 0.6376], ["Mg", 0.4173, 0.4982, 0.7729], ["N", 0.4245, 0.3975, 0.4622], ["N", 0.5947, 0.5267, 0.6736], ["N", 0.7246, 0.7523, 0.6724], ["Mg", 0.4885, 0.0479, 0.7782], ["Mg", 0.1068, 0.8549, 0.8367], ["N", 0.5508, 0.0426, 0.4856], ["O", 0.5733, 0.9863, 0.677], ["N", 0.2523, 0.0467, 0.5295], ["Mg", 0.4499, 0.1007, 0.9235], ["Mg", 0.5121, 0.2286, 0.4948], ["Mg", 0.7481, 0.343, 0.6213], ["Mg", 0.836, 0.7118, 0.8795], ["O", 0.1723, 0.7878, 0.9094], ["Mg", 0.0474, 0.9863, 0.666], ["O", 0.6242, 0.7439, 0.9761], ["Mg", 0.2796, 0.7166, 0.9474], ["O", 0.6876, 0.6251, 0.7466], ["O", 0.4751, 0.7699, 0.8244], ["Mg", 0.8872, 0.959, 0.5817], ["O", 0.1967, 0.3221, 0.4817], ["N", 0.4647, 0.8442, 0.5299], ["N", 0.1174, 0.934, 0.7811], ["O", 0.4078, 0.7965, 0.9723], ["N", 0.6555, 0.1151, 0.7472], ["Mg", 0.8646, 0.0131, 0.8768], ["O", 0.7995, 0.0095, 0.5304], ["O", 0.7149, 0.2495, 0.5755], ["Mg", 0.9157, 0.316, 0.7814], ["O", 0.4977, 0.3688, 0.7443], ["O", 0.666, 0.2942, 0.4965], ["O", 0.8543, 0.5336, 0.698], ["Mg", 0.5015, 0.3737, 0.9248], ["O", 0.9115, 0.3231, 0.8442], ["N", 0.9373, 0.7111, 0.936], ["N", 0.6676, 0.7283, 0.8998], ["O", 0.1539, 0.7796, 0.719], ["Mg", 0.843, 0.8501, 0.5086], ["O", 0.7341, 0.5054, 0.6042], ["Mg", 0.9618, 0.0685, 0.5085], ["O", 0.1586, 0.4298, 0.6331], ["O", 0.6258, 0.2928, 0.8284], ["Mg", 0.6679, 0.0397, 0.9319], ["O", 0.9378, 0.8354, 0.856], ["Mg", 0.4993, 0.5136, 0.5017], ["O", 0.9558, 0.1723, 0.758], ["Mg", 0.688, 0.4045, 0.5475], ["O", 0.1617, 0.6051, 0.9643], ["O", 0.9524, 0.6137, 0.6288], ["Mg", 0.8207, 0.7022, 0.7208], ["Mg", 0.2406, 0.6328, 0.7216], ["N", 0.3098, 0.8976, 0.6776], ["Mg", 0.5833, 0.8762, 0.8488], ["O", 0.9991, 0.0752, 0.5665], ["O", 0.44, 0.2416, 0.8874], ["Mg", 0.4153, 0.3822, 0.5699], ["N", 0.5322, 0.9431, 0.9097], ["O", 0.0884, 0.6022, 0.8465], ["Mg", 0.5475, 0.5466, 0.6109], ["O", 0.753, 0.956, 0.6162], ["Mg", 0.1318, 0.4357, 0.5745], ["O", 0.7643, 0.3857, 0.7661], ["O", 0.0202, 0.5181, 0.545], ["Mg", 0.5996, 0.7113, 0.7864], ["O", 0.7528, 0.1411, 0.8976], ["Mg", 0.92, 0.4324, 0.5096], ["Mg", 0.8591, 0.7975, 0.8032], ["N", 0.095, 0.6397, 0.4586], ["O", 0.9267, 0.6944, 0.7658], ["N", 0.3732, 0.3395, 0.9673], ["Mg", 0.1591, 0.0888, 0.5796], ["Ta", 0.3032, 0.8864, 0.539], ["O", 0.0149, 0.4555, 0.7907], ["Mg", 0.1765, 0.4127, 0.6975], ["Mg", 0.379, 0.7723, 0.7795], ["O", 0.434, 0.1773, 0.6982], ["Mg", 0.0073, 0.8288, 0.7462], ["O", 0.3655, 0.6151, 0.4978], ["Mg", 0.7189, 0.6493, 0.5029], ["Mg", 0.9748, 0.0398, 0.7912], ["Mg", 0.6736, 0.5423, 0.8979], ["N", 0.5879, 0.6157, 0.4612], ["Mg", 0.9697, 0.5438, 0.7431], ["N", 0.8097, 0.9572, 0.9546], ["N", 0.8158, 0.5607, 0.8492], ["O", 0.397, 0.3896, 0.6272], ["O", 0.0152, 0.4631, 0.8973], ["Mg", 0.3009, 0.2701, 0.8474], ["N", 0.6754, 0.4203, 0.9397], ["N", 0.9164, 0.258, 0.952], ["N", 0.6957, 0.2158, 0.6619], ["Mg", 0.9724, 0.7661, 0.4458], ["O", 0.7028, 0.8257, 0.8116], ["O", 0.1429, 0.2656, 0.5712], ["Mg", 0.3198, 0.632, 0.553], ["Mg", 0.4001, 0.0911, 0.5752], ["Mg", 0.223, 0.0169, 0.4716], ["O", 0.3909, 0.6368, 0.6049], ["O", 0.9014, 0.053, 0.6787], ["N", 0.1617, 0.06, 0.7025], ["Ta", 0.3386, 0.7982, 0.6332], ["N", 0.378, 0.1644, 0.8045], ["Mg", 0.8484, 0.8889, 0.6579], ["O", 0.8674, 0.9339, 0.7631], ["O", 0.9146, 0.3189, 0.619], ["Mg", 0.0173, 0.8513, 0.9136], ["Mg", 0.7853, 0.5939, 0.6493], ["Mg", 0.7525, 0.2672, 0.9373], ["Mg", 0.077, 0.7877, 0.5872], ["O", 0.9585, 0.9234, 0.4704], ["Mg", 0.6245, 0.8705, 0.6382], ["Mg", 0.0448, 0.27, 0.4663], ["O", 0.5844, 0.0259, 0.8244], ["O", 0.5624, 0.0347, 0.5746], ["N", 0.9125, 0.2461, 0.5074], ["Mg", 0.7111, 0.5025, 0.8038], ["O", 0.9404, 0.7562, 0.5494], ["O", 0.8293, 0.7254, 0.4687], ["O", 0.2779, 0.4657, 0.5505], ["Ta", 0.5922, 0.1348, 0.6952], ["Mg", 0.3126, 0.8888, 0.8964], ["Ta", 0.2201, 0.9298, 0.7296], ["O", 0.2845, 0.1352, 0.6174], ["O", 0.4014, 0.7274, 0.9018], ["O", 0.2216, 0.3054, 0.736], ["O", 0.9966, 0.893, 0.6221], ["Mg", 0.0123, 0.299, 0.9024], ["Mg", 0.517, 0.1664, 0.8428], ["Mg", 0.7786, 0.7818, 0.9537], ["O", 0.0166, 0.3149, 0.6918], ["N", 0.1879, 0.7129, 0.6366], ["Mg", 0.2492, 0.233, 0.5266], ["Mg", 0.1989, 0.5267, 0.8099], ["Ta", 0.5876, 0.6805, 0.6925], ["O", 0.9416, 0.4135, 0.453], ["O", 0.5701, 0.1675, 0.9594], ["O", 0.1733, 0.2393, 0.8877], ["Mg", 0.8387, 0.0739, 0.7306], ["N", 0.3355, 0.9127, 0.5934], ["Mg", 0.084, 0.6178, 0.9075], ["O", 0.5135, 0.4988, 0.8865], ["O", 0.791, 0.5204, 0.5265], ["O", 0.0095, 0.0148, 0.9039], ["Mg", 0.682, 0.1099, 0.6078]]}, "definitions": "The barrier for holes is the channel's valence edge less the insulator's, and that for electrons is the insulator's conduction edge less the channel's. By our own rule, the glass's valence edge passes over one filled level for every 20 anions, which in oxides usually puts it 0.2 to 0.7 eV under the highest, and with nitrogen can put it further. Its conduction edge passes over up to as many empty levels that are spread over fewer than ten atoms.", "run_times": ["r²SCAN and HSE06 on the channel's crystal in our DFT code (8 atoms): 279 s on 16 vCPUs (AMD EPYC).", "melt, quench and vibrations of the glass with PET-MAD, 6 runs (140 atoms): 1,659 to 4,506 s each on 4 vCPUs (AMD EPYC, Intel Xeon).", "r²SCAN relaxation of the glass in our DFT code, 6 runs (140 atoms): 149 to 463 s each on 16 vCPUs (AMD EPYC, Intel Xeon).", "levels of the glass in our DFT code, once with HSE06 and twice with dielectric-dependent PBE0, 6 runs (140 atoms): 396 to 1,969 s each on 16 vCPUs (AMD EPYC, Intel Xeon).", "melt and quench of the insulator on the channel with PET-MAD, 10 runs (280 atoms): 936 to 1,945 s each on 16 vCPUs (AMD EPYC, Intel Xeon).", "r²SCAN relaxation of the stack in our DFT code, 10 runs (280 atoms): 390 to 1,287 s each on 16 vCPUs (AMD EPYC, Intel Xeon)."]}